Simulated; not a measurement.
{"series": "Core levels of the products of the adsorption of the halogens on bare Ge(100), with buckled dimers (p(2×2))", "what_changes": "the halogen", "about": "These values are gathered from the members' own records, and the series may have further members that aren't given here. A pair of members is compared in the methods that have both. The methods disagree on it if two put it in opposite orders, each by more than any stated margin, and it's otherwise too close to tell if one is within that margin. Signs are counted likewise. A percentage is null where the mean size is within the margin. Agreement between methods doesn't show that they're right.", "quantities": [{"quantity": "shift of the named atom's line from the free molecule's, in eV", "methods_and_checks": ["Plane-wave PAW DFT in VASP 6.6.1, as the difference of total energies with and without a core hole, corrected on a surface for the hole's periodic images. Each functional takes the same structure, which r²SCAN+rVV10 in our DFT code relaxed, mostly from a learned potential's proposal. Each element's binding energies are tied to one measured line, so the functionals' agreement on their size shows little, and it's their changes between members that test them. The runs have a frozen core, and on our test molecules r²SCAN's 2p shifts of Al, Si, P and S were on average 6 to 7% larger than all-electron PySCF's, by up to 0.6 eV, and some metals' were off by as large a share or more. A small shift whose initial- and final-state parts nearly cancel can be off by a larger one. A member with unlike atoms of an element gives the sort that its note names. Unless the quantity names an element, that atom can be of another element from one member to the next, as the one that binds comes first. Outside metals each face has its own zero, its vacuum level, so a change of binding energy between faces includes that of their potentials, and spectra wouldn't show it as it stands. Members can differ in their site and coverage, and their own records have the known errors."], "members": [{"member": "F2", "note": "1s of F, bonded to Ge of the surface; counted from free F2's F bonded to F", "r²SCAN": -8.02, "HSE06": -8.12, "PBEsol": -8.11}, {"member": "Cl2", "note": "2p3/2 of Cl, bonded to Ge of the surface; counted from free Cl2's Cl bonded to Cl", "r²SCAN": -4.84, "HSE06": -4.87, "PBEsol": -4.84}, {"member": "Br2", "note": "3d5/2 of Br, bonded to Ge of the surface; counted from free Br2's Br bonded to Br; its sort is unchecked against measurements", "r²SCAN": -4.09, "HSE06": -4.11, "PBEsol": -4.1}], "agreement": {"margin": 0.1, "all methods": {"on_each_member's_sign": {"agree": 3, "disagree": 0}, "on_each_pair's_order": {"agree": 3, "disagree": 0}}, "HSE06 against r²SCAN": {"on_each_member's_sign": {"agree": 3, "disagree": 0}, "on_each_pair's_order": {"agree": 3, "disagree": 0}, "mean_difference": -0.05, "mean_absolute_difference_as_percent_of_the_mean_size": 0.9, "mean_absolute_difference_in_changes_between_members_as_percent_of_their_mean_size": 2.0}, "PBEsol against r²SCAN": {"on_each_member's_sign": {"agree": 3, "disagree": 0}, "on_each_pair's_order": {"agree": 3, "disagree": 0}, "mean_difference": -0.0333, "mean_absolute_difference_as_percent_of_the_mean_size": 0.6, "mean_absolute_difference_in_changes_between_members_as_percent_of_their_mean_size": 2.3}}}, {"quantity": "shift from the substrate's own line, of a surface atom that the species has changed, in eV", "methods_and_checks": ["Plane-wave PAW DFT in VASP 6.6.1, as the difference of total energies with and without a core hole, corrected on a surface for the hole's periodic images. Each functional takes the same structure, which r²SCAN+rVV10 in our DFT code relaxed, mostly from a learned potential's proposal. Each element's binding energies are tied to one measured line, so the functionals' agreement on their size shows little, and it's their changes between members that test them. The runs have a frozen core, and on our test molecules r²SCAN's 2p shifts of Al, Si, P and S were on average 6 to 7% larger than all-electron PySCF's, by up to 0.6 eV, and some metals' were off by as large a share or more. A small shift whose initial- and final-state parts nearly cancel can be off by a larger one. A member with unlike atoms of an element gives the sort that its note names. Unless the quantity names an element, that atom can be of another element from one member to the next, as the one that binds comes first. Outside metals each face has its own zero, its vacuum level, so a change of binding energy between faces includes that of their potentials, and spectra wouldn't show it as it stands. Members can differ in their site and coverage, and their own records have the known errors."], "members": [{"member": "F2", "note": "3d5/2 of surface Ge bonded to 3 Ge, and to F of the species", "r²SCAN": 0.53, "HSE06": 0.56, "PBEsol": 0.48}, {"member": "Cl2", "note": "3d5/2 of surface Ge bonded to 3 Ge, and to Cl of the species", "r²SCAN": 0.44, "HSE06": 0.47, "PBEsol": 0.4}, {"member": "Br2", "note": "3d5/2 of surface Ge bonded to 3 Ge, and to Br of the species; its sort is unchecked against measurements", "r²SCAN": 0.39, "HSE06": 0.42, "PBEsol": 0.35}], "agreement": {"margin": 0.1, "all methods": {"on_each_member's_sign": {"agree": 3, "disagree": 0}, "on_each_pair's_order": {"agree": 1, "disagree": 0, "too_close_to_tell": 2}}, "HSE06 against r²SCAN": {"on_each_member's_sign": {"agree": 3, "disagree": 0}, "on_each_pair's_order": {"agree": 1, "disagree": 0, "too_close_to_tell": 2}, "mean_difference": 0.03, "mean_absolute_difference_as_percent_of_the_mean_size": 6.6, "mean_absolute_difference_in_changes_between_members_as_percent_of_their_mean_size": null}, "PBEsol against r²SCAN": {"on_each_member's_sign": {"agree": 3, "disagree": 0}, "on_each_pair's_order": {"agree": 1, "disagree": 0, "too_close_to_tell": 2}, "mean_difference": -0.0433, "mean_absolute_difference_as_percent_of_the_mean_size": 9.6, "mean_absolute_difference_in_changes_between_members_as_percent_of_their_mean_size": null}}}]}